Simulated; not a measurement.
{"material": "amorphous Hf₂Si₂O₅N₂", "defect": "interstitial F", "method": "These results are calculated by density functional theory, in the hybrid HSE06 unless a key names another functional. The film is modelled by 6 periodic cells, with no surface, which were chosen from 12 for a low energy, a wide gap and few dangling bonds. First the learned potential PET-MAD-S 1.6 quenched them from the melt at about 70 K/ps, with springs to keep hot anions from pairing. r²SCAN then aged each by keeping whichever of over 100 local disturbances lowered it, and r²SCAN+rVV10 relaxed it to zero stress. Plain r²SCAN then relaxed its atoms once more. Each site is a random hollow of a cell. The film only relaxes about the defect, and isn't melted or annealed with it, so an impurity that was there during growth may be bonded otherwise. The search can move the defect by a bond or more, and to another place at each charge. Our plane-wave PAW DFT code relaxed each charge at fixed volume and spin, first in r²SCAN (500 eV) from distorted starts and from the neighbouring charges' structures, and then in HSE06 (450 eV) from the best of those, at Γ. Spin–orbit coupling and zero-point motion are left out. Charged cells have Kumagai and Oba's correction, and vertical levels that of Gake et al., both in our own code, with the film's dielectric constants from perturbation theory in r²SCAN, at Γ in one to three of its cells.", "known_error": "In our tests, mostly on vacancies, H and main-group guests in oxides and nitrides, a site's thermodynamic level in HSE06 moved by 0.05 eV in VASP at the same structures (root mean square), by 0.2 in a cell four times as large, and by 0.2 with 60% more starts, which moved a mean of six sites by 0.1. Most hardly moved, and a few by 1 eV or more. Those starts moved HSE06's vertical levels by 0.4 eV, and formation energies in both HSE06 and r²SCAN by 0.2, apart from two sites in Si₃N₄. Where we compared them, HSE06's gaps of such cells lay from about 1.5 eV under measured ones (SiO₂ and AlN) to about 1 over (Nb₂O₅), so whether a level near an edge is in a real film's gap isn't settled.", "check_against_measurements": "We found no measured level of an identified defect in an amorphous nitride. In HSE06, eleven vertical levels in amorphous oxides were 0.9 eV from measured absorption, photoemission and detrapping energies (root mean square), which misses our bar of 0.6, though an absorption also has the attraction that these leave out. The error in a change was 1.2 eV, against 2.1 for predicting none. HSE06's thermodynamic levels in two silicate glasses failed against redox potentials in melts: under 80% of pairs were in order, and changes were worse than predicting none. A melt compensates each charge and these cells don't, and the errors follow the defect's charge, by about 1 eV for each unit.", "definitions": "A level is the Fermi level at which two relaxed charges are equal in energy, whatever barrier lies between them. A vertical level keeps the atoms of its first charge, and has no attraction between electron and hole. Each method's edges are its own highest filled and lowest empty levels of the same cell with nothing added. They can be tail states, and they and the film's own traps can lie on the miscoordinated atoms that a fast quench leaves. U is the level at which a charge gains an electron less that at which it loses one. It is given only at sites where every carrier is on or beside the defect, so its mean needn't be the difference of the mean levels. A carrier counts as spread if under about half of it lies in a sphere of 15 atoms' volume. So small a cell can't hold a shallow, hydrogen-like state. A state with no unpaired electron is spin-restricted. Each method has its own state of each charge, which is the lowest that it found, except that one with a spread carrier has to be 0.7 eV lower to count, and one with a carrier trapped elsewhere 0.5 eV. Charges that weren't tried can be lower, as the film itself can trap further carriers. A bond is any contact within 0.45 Å of the covalent radii's sum that no third atom bridges at over 80°. Formation energies have the Fermi level at the method's own valence edge, and exchange atoms with F₂ molecules. They leave out what the glass itself gained, where undoing the defect shows a gain. An atom's spin or share is that in its Voronoi cell.", "charges_tried": ["0", "−1"], "site": "2 of 6", "place_angstrom": [3.77, 7.84, 8.49], "the_host_cells_atoms_by_number_of_bonds_in_r2scan": {"Hf": {"5": 5, "6": 8, "7": 7}, "N": {"3": 13, "4": 7}, "O": {"2": 19, "3": 27, "4": 4}, "Si": {"4": 20}}, "structure_before_relaxing_made_from_the_r2scan_host": {"lattice_angstrom": [[11.455, 0.449, -0.121], [0.453, 11.034, -0.232], [-0.119, -0.224, 11.105]], "positions_angstrom": {"Hf1": [3.42, 9.98, 8.93], "Hf2": [8.61, 2.33, 2.65], "Hf3": [7.91, 3.06, 6.14], "Hf4": [0.25, 1.92, 4.17], "Hf5": [-0.2, 7.0, 1.95], "Hf6": [10.84, 3.93, 0.81], "Hf7": [9.55, 0.52, 7.88], "Hf8": [0.76, 9.98, 2.59], "Hf9": [3.11, 8.39, 0.63], "Hf10": [9.37, 10.28, 3.95], "Hf11": [5.69, 11.09, 10.83], "Hf12": [2.98, 0.39, 5.94], "Hf13": [1.41, 6.32, 4.52], "Hf14": [5.5, 1.24, 3.21], "Hf15": [6.29, 0.53, 7.94], "Hf16": [3.27, 5.1, 10.76], "Hf17": [2.29, 0.94, 0.86], "Hf18": [9.76, 4.88, 4.41], "Hf19": [0.36, 7.86, 10.0], "Hf20": [6.05, 4.34, 3.21], "N21": [8.46, 10.96, 8.68], "N22": [3.08, 7.4, 5.21], "N23": [2.16, 9.98, 4.39], "N24": [2.19, 0.65, 9.81], "N25": [6.29, 5.25, 1.44], "N26": [8.78, 5.88, 8.66], "N27": [7.44, 10.06, -0.13], "N28": [10.71, 1.06, 9.57], "N29": [4.09, 0.1, 4.29], "N30": [2.78, 10.25, 1.85], "N31": [2.93, 9.82, 6.92], "N32": [2.13, 4.4, 4.07], "N33": [8.01, 3.86, 4.06], "N34": [10.63, 3.36, 5.56], "N35": [4.58, 7.02, 0.16], "N36": [9.26, 3.08, 7.87], "N37": [-0.98, 0.41, 3.71], "N38": [7.49, 3.8, 10.07], "N39": [7.73, 6.61, -0.03], "N40": [6.3, 3.1, 7.65], "O41": [0.54, 2.04, 8.01], "O42": [11.2, 4.92, 7.79], "O43": [0.82, 2.33, 11.0], "O44": [6.53, 8.11, 1.75], "O45": [3.91, 3.89, 6.26], "O46": [6.66, 2.59, 2.12], "O47": [4.42, 1.39, 6.95], "O48": [11.1, 9.52, 8.19], "O49": [9.49, 1.88, 0.83], "O50": [5.96, 2.63, 5.14], "O51": [1.79, 2.24, 2.57], "O52": [4.78, 4.09, 9.86], "O53": [4.21, 9.72, 10.9], "O54": [8.69, 5.34, 6.08], "O55": [2.98, 4.32, 1.33], "O56": [10.85, 6.48, 3.82], "O57": [11.58, 5.56, 1.39], "O58": [7.63, 0.85, 3.7], "O59": [8.05, 1.13, 6.52], "O60": [10.55, 3.53, 2.95], "O61": [0.82, 8.05, 5.99], "O62": [8.17, 8.98, 4.8], "O63": [8.71, 8.35, 9.28], "O64": [10.08, 4.25, 10.18], "O65": [1.64, 4.99, 6.46], "O66": [6.53, 10.06, 6.5], "O67": [4.14, 8.42, 3.0], "O68": [2.09, 8.86, 9.95], "O69": [10.26, 7.17, 10.86], "O70": [8.84, 4.33, 1.4], "O71": [5.84, 1.65, 9.82], "O72": [10.96, 9.1, 3.27], "O73": [1.96, 2.2, 5.59], "O74": [1.64, 7.04, 2.75], "O75": [5.02, 5.92, 3.86], "O76": [0.81, 6.73, 8.41], "O77": [0.7, 11.24, 0.86], "O78": [10.0, 7.54, 6.67], "O79": [10.16, 10.33, -0.39], "O80": [4.31, 3.11, 3.25], "O81": [2.22, 4.58, 9.08], "O82": [7.4, 7.52, 6.89], "O83": [6.23, 10.66, 1.88], "O84": [4.2, 1.37, 1.28], "O85": [5.68, 8.14, 5.05], "O86": [5.38, 10.52, 8.83], "O87": [10.32, 10.22, 5.98], "O88": [8.74, 9.53, 2.18], "O89": [1.95, 6.81, -0.15], "O90": [0.68, 8.61, 1.0], "Si91": [4.51, 7.39, 4.28], "Si92": [2.3, 8.82, 5.71], "Si93": [6.16, 6.86, 0.78], "Si94": [6.97, 8.68, 5.82], "Si95": [10.39, 0.79, 0.0], "Si96": [8.6, 9.83, 9.92], "Si97": [8.82, 6.91, 10.03], "Si98": [7.32, 9.5, 1.47], "Si99": [8.88, 4.2, 9.13], "Si100": [0.72, 1.46, 9.56], "Si101": [10.81, 3.46, 7.26], "Si102": [5.08, 2.83, 6.51], "Si103": [8.71, 6.62, 7.13], "Si104": [3.57, 9.97, 3.29], "Si105": [2.44, 3.81, 5.62], "Si106": [7.65, 4.93, 0.45], "Si107": [1.17, 5.21, 8.08], "Si108": [10.91, 8.87, 6.72], "Si109": [6.04, 3.24, 9.4], "Si110": [2.82, 3.57, 2.73], "F111": [3.77, 7.84, 8.49]}}, "gap_in_hse06_ev": 4.17, "gap_in_r2scan_ev": 3.25, "levels": [{"charges": "0/−1", "above_valence_edge_in_hse06_ev": 0.99, "below_conduction_edge_in_hse06_ev": 3.19, "above_valence_edge_in_r2scan_ev": 0.44, "notes_on_hse06": ["Here a carrier lies mainly on the film's atoms beyond the defect's first neighbours at charge 0, in a trap that the film has anyway or that the defect made."]}], "states_in_hse06": [{"charge": "0", "unpaired_electrons": 1, "carriers": "some trapped elsewhere in the film", "lowest_of_the_charges_tried_at_fermi_levels": "below 0.99 eV", "formation_energy_in_hse06_ev": -2.15, "formation_energy_in_r2scan_ev": -2.44, "bonds_of_the_added_F": "Hf at 1.93 Å", "atoms_with_most_spin": [{"atom": "N24", "spin": 0.82, "from_the_added_atom_angstrom": 4.2, "bonds": "Si at 1.74, Hf at 2.23, Hf at 2.31 Å"}], "unpaired_electrons_tried_in_either_method": [1], "starts": {"HSE06": 2, "r²SCAN": 15}, "largest_force_ev_per_angstrom": 0.03, "relaxed_positions_of_atoms_that_moved_over_0.15_angstrom": {"Hf1": [3.59, 9.54, 8.82], "N24": [2.1, 0.44, 9.76], "O68": [2.01, 9.05, 10.06], "F111": [4.0, 7.68, 8.52]}}, {"charge": "−1", "unpaired_electrons": 0, "lowest_of_the_charges_tried_at_fermi_levels": "above 0.99 eV", "formation_energy_in_hse06_ev": -1.16, "formation_energy_in_r2scan_ev": -2.0, "correction_included_in_hse06_ev": 0.1, "bonds_of_the_added_F": "Hf at 1.97 Å", "unpaired_electrons_tried_in_either_method": [0], "starts": {"HSE06": 1, "r²SCAN": 10}, "largest_force_ev_per_angstrom": 0.026, "relaxed_positions_of_atoms_that_moved_over_0.15_angstrom": {"Hf1": [3.49, 9.7, 8.86], "O68": [1.98, 8.98, 10.08]}}]}